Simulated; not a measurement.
{"formula": "Sc3As2Se", "space_group": "Immm", "property": "orbital make-up of the electronic states", "method": {"name": "r²SCAN, with Löwdin's projections of the states", "program": "our DFT code", "known_error": "In our tests on 61 crystals, our DFT code and VASP agreed within 0.05 eV on a centre and 1 point on a share nine times in ten, but another choice of orbitals often changes a share by 10 to 60% of itself, and typically moves a centre by 0.1 eV, or by 0.3 for an early metal's d and 0.7 for a metal's p."}, "notes": ["Our DFT code projects the states on free atoms' orbitals, made orthogonal by Löwdin's method, and our own script averages over energy, so counts and shares are approximate.", "A shell's centre is the mean energy of the middle 80% of its filled states, over all its element's atoms, and its marks are the means around their 10% and 90% points. Its count includes its share of the bonds, so a formally empty shell has one too.", "Energies are from the Fermi level, and states are counted down to −17 eV. A shell may have gaps between its marks, so its centre is a mean and needn't be a level. Weight in a distant band can pull a mark far out, and the centre too.", "Densities of states are of both spins, and are converged to about 5%, except beside narrow peaks and in dips. Those at the Fermi level are averaged over about 0.1 eV, so beside a steep edge they take in its tail.", "The rest of the states lies in shells that aren't named, such as most elements' outer s, or in no orbital, as between the atoms. Most metals' empty p shells aren't projected on, so their neighbours' counts and shares take in part of that weight.", "The d shell of Sc is wide enough to take in part of the neighbours' states, so its weight in the filled states and at the Fermi level can be too high.", "These states are calculated without spin–orbit coupling, which would split Se 4p."], "values": {"filled_shells": {"Sc 3d": {"electrons_per_atom": 1.8, "centre_eV": -3.27, "lower_mark_eV": null, "upper_mark_eV": -0.6}, "As 4s": {"electrons_per_atom": 1.6, "centre_eV": -11.49, "lower_mark_eV": -12.0, "upper_mark_eV": -10.6}, "As 4p": {"electrons_per_atom": 4.1, "centre_eV": -3.34, "lower_mark_eV": -5.2, "upper_mark_eV": -2.2}, "Se 4p": {"electrons_per_atom": 4.8, "centre_eV": -4.83, "lower_mark_eV": -5.8, "upper_mark_eV": -3.2}}, "states_at_the_fermi_level_per_eV_per_atom": 0.3, "mean_states_per_eV_per_atom_in_ranges_from_the_fermi_level": {"−1.5 to 0 eV": 0.13, "−0.3 to 0 eV": 0.25, "0 to 0.3 eV": 0.38, "0 to 1.5 eV": 0.8}, "shares_at_the_fermi_level_percent": {"Sc 3d": 85, "As 4p": 7, "Se 4p": 3, "the rest": 5}, "states_at_the_fermi_level_per_eV_per_atom_of_its_element": {"Sc 3d": 0.51, "As 4s": 0.002, "As 4p": 0.062, "Se 4p": 0.052}}, "structure": {"cell": {"a": 3.864, "b": 5.468, "c": 11.618}, "sites": [["Sc", "2a", 0, 0, 0], ["Sc", "4i", 0, 0, 0.3261], ["As", "4j", 0.5, 0, 0.165], ["Se", "2d", 0.5, 0, 0.5]], "relaxed_in": "r²SCAN", "starting_structure": "a calculated one from the Open Quantum Materials Database"}, "ground_state": {"method": "r²SCAN", "program": "our DFT code", "energy_above_hull_meV_per_atom": 0, "magnetic_order": "none"}, "notes_on_the_results": {"notes": ["Part of Sc 3d lies far down, among the s bands, which pull its lower mark down to −8.2 eV, so that isn't given as a value.", "Within 1.5 eV of the Fermi level the density of states, per eV and atom and averaged over about 0.1 eV, is highest (1.59) at the upper end of that range. Within 1.5 eV of the Fermi level it is lowest (0.054) at −1.25 eV."]}, "run_times": {"this_property": ["Our DFT code, r²SCAN single point with density of states (6 atoms, 10×10×10 k-mesh, 18×18×18 k-mesh for the density of states): 26 s on 16 vCPUs (AMD EPYC)."]}}